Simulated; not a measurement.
{"material": "Ta on 4H-SiC(0001)", "family": "contacts to silicon carbide", "design": {"semiconductor": "4H-SiC", "face": "(0001)", "contact": "Ta"}, "name": "Ta on 4H-SiC(0001)", "semiconductor": "4H-SiC", "semiconductor_face": "(0001)", "contact": "Ta", "contact_structure": "bcc", "contact_space_group": "Im-3m", "spin": "none, so any magnetic order is left out", "terminating_element": null, "segregated_element": null, "method": "Periodic cells of alternating semiconductor and contact, each with two interfaces and its own orientation of the contact, which takes the strain. The learned potential PET-MAD chose each cell's endings and arrangement. Our DFT code then relaxed all but the semiconductor's middle in r²SCAN (PAW, 480 eV). A barrier joins r²SCAN's Fermi level to the bulk's HSE06 band edges through the electrostatic potential in that middle, with spin–orbit coupling in the valence edge. It is the named face's, and the interface energy is the mean of that face's and the opposite one's. The interface energy is against the bulk semiconductor and the strained contact, whose strain energy is the learned potential's, at the chemical potentials given, and against the pure element for any added atoms. A relaxation has settled once its forces are under 0.12 eV/Å and the next step promises under 0.03 eV, or once they are under 0.35 eV/Å and two steps have gained under 0.03 eV.", "check_against_measurements": {"summary": "This method failed its comparison with measurements on such contacts. Against 8 published barriers of cleanly laid or reacted contacts on bare 6H-SiC, it was 0.39 eV off (root mean square), and 0.18 eV too high on average. Seven more, on oxygen-covered 3C-SiC, were 0.71 eV too low. Over all 15, the difference between two contacts was 0.51 eV off, which is worse than the 0.41 eV of predicting none, and had the right sign in only 12 of 23 pairs that differ by 0.2 eV or more. Most compounds, and interface energies, are unchecked. The calculated gaps are 0.11 to 0.14 eV under the measured ones in Hara's thesis (Kyoto University). So these values are this method's, and aren't known to be a real contact's.", "properties": {}}, "notes": ["on this polar face the barrier is rough, as the potential's slope in the semiconductor's middle is followed in a straight line to the face", "every interface is clean and at 0 K; the search lets the outer 3 to 4 Å of each crystal mix, which for a reactive metal can take up most or all of the contact, as that may be only 11 Å thick", "the search is short and can miss the lowest arrangement, and the barriers have no image lowering or band bending", "the k-mesh is shifted to leave out the zone's centre, so states at a band's very edge aren't sampled; a negative barrier means that the Fermi level lies in the band, and its size is rough", "VASP supplied the band edges' small steps from the k-mesh to the true extrema, and the spin–orbit shift", "the search could add or remove outer atoms, so the element that meets the contact needn't be the one that usually ends this face"], "electron_barrier_eV": 0.82, "hole_barrier_eV": 2.32, "hse06_band_gap_eV": 3.14, "interface_energy_J_per_m2": 0.94, "values_are": "means over the cells", "cells_without_a_result": 0, "barrier_standard_error_eV": 0.19, "barrier_standard_error_is": "from the 0.27 eV by which such a contact's cells usually scatter", "chemical_potentials_against_the_elements_eV": {"Si": -0.36, "C": -0.36, "Ta": 0.0}, "cells": [{"contact_face": "(110)", "contact_strains_percent": [-1.0, -4.8], "area_angstrom2": 65.5, "formula": "C73Si72Ta52", "electron_barrier_eV": 0.79, "hole_barrier_eV": 2.35, "interface_energy_J_per_m2": 0.86, "rough_electron_barrier_at_the_opposite_face_eV": 0.16, "k_mesh": [6, 2, 1], "largest_force_eV_per_angstrom": 0.093, "relaxation_settled": true, "thickest_mixed_layer_angstrom": 1.2, "contact_atoms": 52, "contact_atoms_over_3.6_angstrom_from_the_semiconductors": 32, "structure_from_the_learned_potential": {"lattice_angstrom": [[0.0, 5.327, 0.0], [-12.303, 0.0, 0.0], [5.44, 0.185, 36.549]], "species": ["Ta", "Ta", "Ta", "Ta", "Ta", "Ta", "Ta", "Ta", "Ta", "Ta", "Ta", "Ta", "Ta", "Ta", "Ta", "Ta", "Ta", "C", "C", "C", "C", "C", "C", "C", "C", "Si", "Si", "Si", "Si", "Si", "Si", "Si", "Si", "C", "C", "C", "C", "C", "C", "C", "C", "Si", "Si", "Si", "Si", "Si", "Si", "Si", "Si", "C", "C", "C", "C", "C", "C", "C", "C", "Si", "Si", "Si", "Si", "Si", "Si", "Si", "Si", "C", "C", "C", "C", "C", "C", "C", "C", "Si", "Si", "Si", "Si", "Si", "Si", "Si", "Si", "C", "C", "C", "C", "C", "C", "C", "C", "Si", "Si", "Si", "Si", "Si", "Si", "Si", "Si", "C", "C", "C", "C", "C", "C", "C", "C", "Si", "Si", "Si", "Si", "Si", "Si", "Si", "Si", "C", "C", "C", "C", "C", "C", "C", "C", "Si", "Si", "Si", "Si", "Si", "Si", "Si", "Si", "C", "C", "C", "C", "C", "C", "C", "C", "Si", "Si", "Si", "Si", "Si", "Si", "Si", "Si", "C", "C", "C", "C", "C", "C", "C", "C", "Si", "Si", "Si", "Si", "Si", "Si", "Si", "Si", "Ta", "Ta", "Ta", "Ta", "Ta", "Ta", "Ta", "Ta", "C", "Ta", "Ta", "Ta", "Ta", "Ta", "Ta", "Ta", "Ta", "Ta", "Ta", "Ta", "Ta", "Ta", "Ta", "Ta", "Ta", "Ta", "Ta", "Ta", "Ta", "Ta", "Ta", "Ta", "Ta", "Ta", "Ta", "Ta"], "cartesian_positions_angstrom": [[-6.432, 1.484, -14.552], [-10.55, 3.045, -14.509], [-11.922, 0.072, -14.487], [-5.085, 4.463, -14.481], [-7.815, 3.767, -14.484], [-9.171, 0.741, -14.48], [-0.984, 2.472, -14.434], [-3.718, 2.054, -14.427], [-2.351, 4.919, -14.423], [-6.094, 3.383, -12.085], [-10.84, 1.038, -12.084], [-7.643, 0.804, -12.083], [-4.568, 0.775, -12.067], [-0.077, 3.675, -12.066], [-1.582, 0.942, -12.047], [-3.073, 3.525, -12.043], [-9.258, 3.615, -12.061], [-7.69, 2.646, -10.408], [-6.152, 5.29, -10.401], [-9.227, 0.016, -10.398], [-4.615, 2.63, -10.381], [-10.767, 2.694, -10.383], [-0.004, 0.028, -10.373], [-3.077, 5.314, -10.364], [-1.541, 2.675, -10.363], [-9.231, 1.778, -9.755], [-7.694, 4.419, -9.755], [-10.769, 4.466, -9.752], [-6.156, 1.746, -9.746], [-0.002, 1.802, -9.74], [-4.618, 4.416, -9.738], [-3.079, 1.768, -9.728], [-1.539, 4.452, -9.728], [-7.691, 4.432, -7.884], [-9.227, 1.774, -7.882], [-6.154, 1.765, -7.879], [-10.764, 4.444, -7.879], [-4.616, 4.431, -7.873], [-12.301, 1.781, -7.87], [-3.075, 1.773, -7.865], [-1.536, 4.442, -7.863], [-9.23, 3.549, -7.237], [-7.693, 0.881, -7.237], [-6.155, 3.544, -7.235], [-10.765, 0.889, -7.233], [-4.614, 0.882, -7.23], [-12.299, 3.555, -7.228], [-3.074, 3.55, -7.226], [-1.533, 0.89, -7.226], [-12.301, 3.553, -5.352], [-1.536, 0.889, -5.35], [-9.227, 3.551, -5.357], [-10.764, 0.889, -5.354], [-6.153, 3.548, -5.357], [-7.69, 0.885, -5.358], [-3.075, 3.551, -5.351], [-4.614, 0.885, -5.354], [-10.764, 4.44, -4.718], [-12.301, 1.777, -4.717], [-7.69, 4.438, -4.719], [-9.227, 1.775, -4.719], [-4.615, 4.437, -4.718], [-6.153, 1.773, -4.719], [-1.536, 4.44, -4.717], [-3.076, 1.775, -4.717], [-10.765, 4.44, -2.836], [-12.303, 1.776, -2.836], [-7.69, 4.44, -2.836], [-9.227, 1.776, -2.836], [-4.614, 4.44, -2.836], [-6.152, 1.776, -2.836], [-1.538, 4.44, -2.836], [-3.076, 1.776, -2.836], [-9.227, 5.327, -2.205], [-10.765, 2.664, -2.205], [-6.152, 5.327, -2.205], [-7.69, 2.664, -2.205], [-3.076, 5.327, -2.205], [-4.614, 2.664, -2.205], [0.0, 0.0, -2.205], [-1.538, 2.664, -2.205], [-9.227, 5.327, -0.312], [-10.765, 2.664, -0.312], [-6.152, 5.327, -0.312], [-7.69, 2.664, -0.312], [-3.076, 5.327, -0.312], [-4.614, 2.664, -0.312], [0.0, 0.0, -0.312], [-1.538, 2.664, -0.312], [-10.765, 4.44, 0.312], [-12.303, 1.776, 0.312], [-7.69, 4.44, 0.312], [-9.227, 1.776, 0.312], [-4.614, 4.44, 0.312], [-6.152, 1.776, 0.312], [-1.538, 4.44, 0.312], [-3.076, 1.776, 0.312], [-10.765, 4.44, 2.199], [-12.303, 1.776, 2.199], [-7.69, 4.44, 2.199], [-9.227, 1.776, 2.199], [-4.614, 4.44, 2.199], [-6.152, 1.776, 2.199], [-1.538, 4.44, 2.199], [-3.076, 1.776, 2.199], [-12.303, 3.552, 2.83], [-1.538, 0.888, 2.83], [-9.227, 3.552, 2.83], [-10.765, 0.888, 2.83], [-6.152, 3.552, 2.83], [-7.69, 0.888, 2.83], [-3.076, 3.552, 2.83], [-4.614, 0.888, 2.83], [-12.304, 3.55, 4.733], [-1.54, 0.887, 4.734], [-9.225, 3.551, 4.731], [-10.765, 0.887, 4.732], [-6.149, 3.557, 4.731], [-7.686, 0.892, 4.731], [-3.077, 3.554, 4.733], [-4.613, 0.892, 4.732], [-10.764, 4.436, 5.342], [-12.304, 1.772, 5.344], [-7.688, 4.443, 5.34], [-9.226, 1.775, 5.342], [-4.612, 4.445, 5.346], [-6.149, 1.782, 5.342], [-1.539, 4.438, 5.346], [-3.077, 1.778, 5.347], [-7.688, 4.447, 7.242], [-9.224, 1.772, 7.246], [-10.763, 4.428, 7.247], [-6.15, 1.792, 7.246], [-12.302, 1.765, 7.249], [-1.539, 4.436, 7.251], [-4.613, 4.455, 7.252], [-3.079, 1.783, 7.255], [-6.156, 0.018, 7.855], [-7.693, 2.674, 7.856], [-9.229, 5.323, 7.86], [-10.764, 2.649, 7.862], [-12.299, 5.313, 7.863], [-4.615, 2.683, 7.869], [-1.532, 2.658, 7.866], [-3.07, 5.336, 7.871], [-6.162, 0.042, 9.764], [-7.696, 2.682, 9.762], [-12.297, 5.29, 9.77], [-9.229, 5.312, 9.768], [-10.765, 2.625, 9.77], [-1.527, 2.648, 9.774], [-3.064, 0.016, 9.783], [-4.619, 2.707, 9.787], [-4.629, 4.503, 10.364], [-6.164, 1.817, 10.367], [-3.076, 1.808, 10.375], [-9.215, 1.757, 10.365], [-7.681, 4.454, 10.372], [-10.756, 4.393, 10.373], [-1.53, 4.416, 10.384], [-12.297, 1.726, 10.383], [-3.102, 0.072, 12.366], [-4.692, 2.802, 12.368], [-9.238, 5.281, 12.393], [-1.473, 2.567, 12.411], [-7.758, 2.738, 12.416], [-10.731, 2.517, 12.416], [-12.257, 5.126, 12.428], [-6.206, 0.166, 12.446], [-4.525, 1.073, 13.573], [-3.08, 2.341, 14.78], [-8.554, 1.322, 14.775], [-9.898, 3.76, 14.785], [-7.197, 4.236, 14.815], [-1.645, 0.083, 14.828], [-11.246, 0.816, 14.829], [-0.291, 3.141, 14.873], [-4.455, 4.736, 14.911], [-5.907, 1.857, 14.976], [-9.232, 5.145, 17.239], [-7.858, 2.744, 17.231], [-6.499, 0.337, 17.275], [-11.954, 4.578, 17.238], [-10.588, 2.208, 17.232], [-2.388, 3.922, 17.236], [-1.019, 1.589, 17.245], [-5.121, 3.305, 17.309], [-3.746, 0.952, 17.27], [-9.9, 3.655, 19.684], [-8.537, 1.259, 19.691], [-7.177, 4.19, 19.692], [-0.324, 3.093, 19.652], [-11.262, 0.72, 19.676], [-3.06, 2.448, 19.66], [-1.701, 0.103, 19.645], [-5.804, 1.812, 19.679], [-4.426, 4.792, 19.668]]}, "structure_relaxed_in_r2scan": {"lattice_angstrom": [[0.0, 5.327, 0.0], [-12.303, 0.0, 0.0], [5.423, 0.179, 36.533]], "species": ["Ta", "Ta", "Ta", "Ta", "Ta", "Ta", "Ta", "Ta", "Ta", "Ta", "Ta", "Ta", "Ta", "Ta", "Ta", "Ta", "Ta", "C", "C", "C", "C", "C", "C", "C", "C", "Si", "Si", "Si", "Si", "Si", "Si", "Si", "Si", "C", "C", "C", "C", "C", "C", "C", "C", "Si", "Si", "Si", "Si", "Si", "Si", "Si", "Si", "C", "C", "C", "C", "C", "C", "C", "C", "Si", "Si", "Si", "Si", "Si", "Si", "Si", "Si", "C", "C", "C", "C", "C", "C", "C", "C", "Si", "Si", "Si", "Si", "Si", "Si", "Si", "Si", "C", "C", "C", "C", "C", "C", "C", "C", "Si", "Si", "Si", "Si", "Si", "Si", "Si", "Si", "C", "C", "C", "C", "C", "C", "C", "C", "Si", "Si", "Si", "Si", "Si", "Si", "Si", "Si", "C", "C", "C", "C", "C", "C", "C", "C", "Si", "Si", "Si", "Si", "Si", "Si", "Si", "Si", "C", "C", "C", "C", "C", "C", "C", "C", "Si", "Si", "Si", "Si", "Si", "Si", "Si", "Si", "C", "C", "C", "C", "C", "C", "C", "C", "Si", "Si", "Si", "Si", "Si", "Si", "Si", "Si", "Ta", "Ta", "Ta", "Ta", "Ta", "Ta", "Ta", "Ta", "C", "Ta", "Ta", "Ta", "Ta", "Ta", "Ta", "Ta", "Ta", "Ta", "Ta", "Ta", "Ta", "Ta", "Ta", "Ta", "Ta", "Ta", "Ta", "Ta", "Ta", "Ta", "Ta", "Ta", "Ta", "Ta", "Ta", "Ta"], "cartesian_positions_angstrom": [[-6.382, 1.438, -14.478], [-10.529, 3.027, -14.51], [-11.886, 0.021, -14.472], [-5.038, 4.438, -14.441], [-7.765, 3.741, -14.417], [-9.145, 0.741, -14.424], [-0.946, 2.434, -14.404], [-3.668, 2.04, -14.409], [-2.308, 4.899, -14.388], [-6.12, 3.457, -12.037], [-10.82, 0.992, -12.048], [-7.678, 0.837, -12.035], [-4.57, 0.819, -12.032], [-0.058, 3.65, -12.03], [-1.559, 0.929, -12.015], [-3.048, 3.53, -12.015], [-9.264, 3.593, -12.041], [-7.694, 2.658, -10.402], [-6.158, 5.303, -10.406], [-9.228, 0.015, -10.397], [-4.624, 2.638, -10.401], [-10.766, 2.689, -10.395], [-0.003, 0.022, -10.387], [-3.085, 5.317, -10.388], [-1.543, 2.672, -10.379], [-9.238, 1.783, -9.764], [-7.703, 4.428, -9.759], [-10.771, 4.46, -9.766], [-6.166, 1.754, -9.758], [-0.003, 1.797, -9.762], [-4.627, 4.423, -9.758], [-3.085, 1.774, -9.753], [-1.543, 4.452, -9.754], [-7.693, 4.438, -7.874], [-9.23, 1.78, -7.876], [-6.157, 1.77, -7.875], [-10.768, 4.446, -7.878], [-4.62, 4.434, -7.876], [-12.305, 1.783, -7.875], [-3.081, 1.775, -7.873], [-1.541, 4.444, -7.872], [-9.233, 3.554, -7.241], [-7.696, 0.887, -7.24], [-6.158, 3.548, -7.24], [-10.768, 0.893, -7.241], [-4.619, 0.884, -7.24], [-12.304, 3.556, -7.241], [-3.078, 3.552, -7.24], [-1.538, 0.892, -7.24], [-12.304, 3.554, -5.35], [-1.539, 0.889, -5.35], [-9.23, 3.553, -5.35], [-10.768, 0.89, -5.351], [-6.154, 3.55, -5.351], [-7.692, 0.888, -5.35], [-3.078, 3.551, -5.35], [-4.616, 0.886, -5.351], [-10.767, 4.442, -4.721], [-12.305, 1.778, -4.721], [-7.692, 4.439, -4.721], [-9.23, 1.777, -4.721], [-4.616, 4.438, -4.721], [-6.154, 1.774, -4.721], [-1.539, 4.44, -4.721], [-3.077, 1.775, -4.721], [-10.765, 4.44, -2.836], [-12.303, 1.776, -2.836], [-7.69, 4.44, -2.836], [-9.227, 1.776, -2.836], [-4.614, 4.44, -2.836], [-6.152, 1.776, -2.836], [-1.538, 4.44, -2.836], [-3.076, 1.776, -2.836], [-9.227, 5.327, -2.205], [-10.765, 2.664, -2.205], [-6.152, 5.327, -2.205], [-7.69, 2.664, -2.205], [-3.076, 5.327, -2.205], [-4.614, 2.664, -2.205], [0.0, 0.0, -2.205], [-1.538, 2.664, -2.205], [-9.227, 5.327, -0.312], [-10.765, 2.664, -0.312], [-6.152, 5.327, -0.312], [-7.69, 2.664, -0.312], [-3.076, 5.327, -0.312], [-4.614, 2.664, -0.312], [0.0, 0.0, -0.312], [-1.538, 2.664, -0.312], [-10.765, 4.44, 0.312], [-12.303, 1.776, 0.312], [-7.69, 4.44, 0.312], [-9.227, 1.776, 0.312], [-4.614, 4.44, 0.312], [-6.152, 1.776, 0.312], [-1.538, 4.44, 0.312], [-3.076, 1.776, 0.312], [-10.765, 4.44, 2.199], [-12.303, 1.776, 2.199], [-7.69, 4.44, 2.199], [-9.227, 1.776, 2.199], [-4.614, 4.44, 2.199], [-6.152, 1.776, 2.199], [-1.538, 4.44, 2.199], [-3.076, 1.776, 2.199], [-12.303, 3.552, 2.83], [-1.538, 0.888, 2.83], [-9.227, 3.552, 2.83], [-10.765, 0.888, 2.83], [-6.152, 3.552, 2.83], [-7.69, 0.888, 2.83], [-3.076, 3.552, 2.83], [-4.614, 0.888, 2.83], [-12.308, 3.556, 4.723], [-1.543, 0.894, 4.724], [-9.23, 3.554, 4.722], [-10.769, 0.89, 4.723], [-6.155, 3.56, 4.722], [-7.693, 0.894, 4.723], [-3.081, 3.557, 4.723], [-4.618, 0.896, 4.723], [-10.768, 4.441, 5.348], [-12.308, 1.78, 5.347], [-7.695, 4.446, 5.347], [-9.232, 1.778, 5.349], [-4.617, 4.449, 5.348], [-6.156, 1.786, 5.346], [-1.544, 4.445, 5.348], [-3.082, 1.783, 5.351], [-7.698, 4.45, 7.234], [-9.233, 1.778, 7.238], [-10.769, 4.439, 7.236], [-6.16, 1.796, 7.234], [-12.31, 1.778, 7.234], [-1.547, 4.446, 7.235], [-4.621, 4.459, 7.238], [-3.088, 1.791, 7.243], [-6.165, 0.022, 7.855], [-7.701, 2.677, 7.866], [-9.236, 5.331, 7.873], [-10.773, 2.662, 7.867], [-12.308, 5.328, 7.858], [-4.627, 2.689, 7.872], [-1.543, 2.669, 7.866], [-3.079, 5.342, 7.871], [-6.174, 0.044, 9.735], [-7.708, 2.684, 9.754], [-12.302, 5.316, 9.735], [-9.239, 5.324, 9.766], [-10.778, 2.647, 9.752], [-1.54, 2.668, 9.753], [-3.077, 0.028, 9.76], [-4.638, 2.714, 9.772], [-4.644, 4.514, 10.384], [-6.181, 1.812, 10.396], [-3.091, 1.82, 10.386], [-9.238, 1.774, 10.401], [-7.69, 4.458, 10.404], [-10.781, 4.412, 10.4], [-1.524, 4.441, 10.394], [-12.309, 1.746, 10.409], [-3.085, 0.104, 12.371], [-4.688, 2.825, 12.411], [-9.235, 5.265, 12.425], [-1.522, 2.643, 12.412], [-7.738, 2.719, 12.449], [-10.743, 2.526, 12.468], [-12.284, 5.191, 12.483], [-6.204, 0.147, 12.503], [-4.508, 1.068, 13.585], [-3.038, 2.272, 14.784], [-8.512, 1.29, 14.793], [-9.827, 3.708, 14.809], [-7.146, 4.213, 14.818], [-1.596, -0.02, 14.816], [-11.175, 0.736, 14.88], [-0.222, 3.033, 14.834], [-4.407, 4.694, 14.89], [-5.882, 1.818, 15.018], [-9.208, 5.12, 17.265], [-7.817, 2.723, 17.242], [-6.477, 0.304, 17.314], [-11.914, 4.525, 17.286], [-10.554, 2.165, 17.279], [-2.339, 3.851, 17.251], [-0.965, 1.538, 17.277], [-5.075, 3.261, 17.315], [-3.698, 0.88, 17.27], [-9.874, 3.617, 19.721], [-8.508, 1.229, 19.714], [-7.143, 4.15, 19.697], [-0.302, 3.064, 19.689], [-11.238, 0.68, 19.71], [-3.023, 2.399, 19.652], [-1.673, 0.072, 19.657], [-5.767, 1.764, 19.67], [-4.394, 4.738, 19.65]]}}, {"contact_face": "(110)", "contact_strains_percent": [-0.3, -6.9], "area_angstrom2": 57.4, "formula": "C63Si63Ta46", "electron_barrier_eV": 0.85, "hole_barrier_eV": 2.28, "interface_energy_J_per_m2": 1.02, "rough_electron_barrier_at_the_opposite_face_eV": 0.14, "k_mesh": [6, 4, 1], "largest_force_eV_per_angstrom": 0.083, "relaxation_settled": true, "thickest_mixed_layer_angstrom": 0.0, "contact_atoms": 46, "contact_atoms_over_3.6_angstrom_from_the_semiconductors": 32, "structure_from_the_learned_potential": {"lattice_angstrom": [[0.0, 5.327, 0.0], [-10.765, -2.664, 0.0], [-0.605, 0.221, 36.566]], "species": ["Ta", "Ta", "Ta", "Ta", "Ta", "Ta", "Ta", "Ta", "Ta", "Ta", "Ta", "Ta", "Ta", "Ta", "Ta", "C", "C", "C", "C", "C", "C", "C", "Si", "Si", "Si", "Si", "Si", "Si", "Si", "C", "C", "C", "C", "C", "C", "C", "Si", "Si", "Si", "Si", "Si", "Si", "Si", "C", "C", "C", "C", "C", "C", "C", "Si", "Si", "Si", "Si", "Si", "Si", "Si", "C", "C", "C", "C", "C", "C", "C", "Si", "Si", "Si", "Si", "Si", "Si", "Si", "C", "C", "C", "C", "C", "C", "C", "Si", "Si", "Si", "Si", "Si", "Si", "Si", "C", "C", "C", "C", "C", "C", "C", "Si", "Si", "Si", "Si", "Si", "Si", "Si", "C", "C", "C", "C", "C", "C", "C", "Si", "Si", "Si", "Si", "Si", "Si", "Si", "C", "C", "C", "C", "C", "C", "C", "Si", "Si", "Si", "Si", "Si", "Si", "Si", "C", "C", "C", "C", "C", "C", "C", "Si", "Si", "Si", "Si", "Si", "Si", "Si", "Ta", "Ta", "Ta", "Ta", "Ta", "Ta", "Ta", "Ta", "Ta", "Ta", "Ta", "Ta", "Ta", "Ta", "Ta", "Ta", "Ta", "Ta", "Ta", "Ta", "Ta", "Ta", "Ta", "Ta", "Ta", "Ta", "Ta", "Ta", "Ta", "Ta", "Ta"], "cartesian_positions_angstrom": [[-6.46, 1.53, -14.549], [-10.524, -2.323, -14.525], [-1.106, 2.671, -14.49], [-7.829, -1.54, -14.493], [-5.136, -0.8, -14.47], [-9.163, 0.732, -14.492], [-2.446, -0.278, -14.437], [-3.788, 2.138, -14.426], [-6.106, 3.391, -12.078], [-0.071, 3.701, -12.083], [-7.64, 0.797, -12.08], [-1.598, 0.989, -12.064], [-4.587, 0.802, -12.059], [-9.262, -1.704, -12.063], [-3.096, 3.565, -12.046], [-7.692, 2.649, -10.404], [-6.156, -0.03, -10.393], [-9.226, 0.016, -10.394], [-4.618, 2.64, -10.377], [-10.765, -2.639, -10.38], [-1.539, 2.681, -10.371], [-3.077, -0.003, -10.367], [-9.23, 1.778, -9.752], [-10.766, -0.867, -9.75], [-7.696, -0.905, -9.75], [-6.159, 1.754, -9.741], [-1.537, 4.455, -9.739], [-4.619, -0.902, -9.736], [-3.078, 1.776, -9.732], [-7.691, -0.895, -7.88], [-9.227, 1.774, -7.88], [-6.154, 1.768, -7.876], [-10.764, -0.886, -7.877], [-4.615, -0.893, -7.871], [-1.536, 4.442, -7.87], [-3.075, 1.776, -7.868], [-9.23, -1.779, -7.234], [-7.693, 0.882, -7.234], [-6.154, 3.546, -7.232], [-10.764, 0.888, -7.232], [-4.613, 0.885, -7.23], [-1.534, 0.889, -7.229], [-3.073, 3.552, -7.228], [-1.536, 0.889, -5.352], [-9.227, -1.777, -5.356], [-10.764, 0.888, -5.354], [-6.152, 3.549, -5.356], [-7.69, 0.886, -5.357], [-3.075, 3.552, -5.352], [-4.614, 0.887, -5.354], [-10.764, -0.888, -4.718], [-7.69, -0.89, -4.718], [-9.227, 1.775, -4.718], [-4.614, -0.889, -4.718], [-6.152, 1.774, -4.718], [-1.537, 4.44, -4.718], [-3.075, 1.775, -4.718], [-10.765, -0.888, -2.836], [-7.69, -0.888, -2.836], [-9.227, 1.776, -2.836], [-4.614, -0.888, -2.836], [-6.152, 1.776, -2.836], [-1.538, 4.44, -2.836], [-3.076, 1.776, -2.836], [-9.227, 0.0, -2.205], [-6.152, 0.0, -2.205], [-7.69, 2.664, -2.205], [-3.076, 0.0, -2.205], [-4.614, 2.664, -2.205], [0.0, 0.0, -2.205], [-1.538, 2.664, -2.205], [-9.227, 0.0, -0.312], [-6.152, 0.0, -0.312], [-7.69, 2.664, -0.312], [-3.076, 0.0, -0.312], [-4.614, 2.664, -0.312], [0.0, 0.0, -0.312], [-1.538, 2.664, -0.312], [-10.765, -0.888, 0.312], [-7.69, -0.888, 0.312], [-9.227, 1.776, 0.312], [-4.614, -0.888, 0.312], [-6.152, 1.776, 0.312], [-1.538, 4.44, 0.312], [-3.076, 1.776, 0.312], [-10.765, -0.888, 2.199], [-7.69, -0.888, 2.199], [-9.227, 1.776, 2.199], [-4.614, -0.888, 2.199], [-6.152, 1.776, 2.199], [-1.538, 4.44, 2.199], [-3.076, 1.776, 2.199], [-1.538, 0.888, 2.83], [-9.227, -1.776, 2.83], [-10.765, 0.888, 2.83], [-6.152, 3.552, 2.83], [-7.69, 0.888, 2.83], [-3.076, 3.552, 2.83], [-4.614, 0.888, 2.83], [-1.536, 0.891, 4.73], [-9.227, -1.774, 4.732], [-10.764, 0.893, 4.731], [-6.151, 3.55, 4.734], [-7.689, 0.887, 4.734], [-3.076, 3.553, 4.732], [-4.614, 0.888, 4.733], [-10.764, -0.883, 5.342], [-7.689, -0.889, 5.347], [-9.225, 1.779, 5.346], [-4.614, -0.889, 5.346], [-6.152, 1.774, 5.348], [-1.537, 4.443, 5.341], [-3.076, 1.777, 5.342], [-1.535, 4.449, 7.243], [-10.764, -0.877, 7.244], [-3.073, 1.777, 7.246], [-4.613, -0.893, 7.251], [-9.226, 1.782, 7.25], [-7.691, -0.89, 7.252], [-6.152, 1.768, 7.254], [-1.537, 2.676, 7.855], [-3.076, 0.001, 7.858], [-10.763, -2.65, 7.858], [-4.614, 2.656, 7.864], [-9.225, 0.008, 7.866], [-6.152, -0.01, 7.871], [-7.687, 2.662, 7.873], [-1.535, 2.689, 9.761], [-3.076, -0.001, 9.764], [-10.76, -2.631, 9.767], [-4.616, 2.64, 9.773], [-9.224, 0.017, 9.775], [-6.156, -0.028, 9.783], [-7.689, 2.656, 9.785], [-3.06, 1.776, 10.358], [-1.525, 4.468, 10.36], [-10.764, -0.849, 10.368], [-4.605, -0.916, 10.37], [-9.237, 1.797, 10.384], [-6.152, 1.742, 10.389], [-7.702, -0.898, 10.399], [-3.077, 0.008, 12.38], [-1.587, 2.777, 12.399], [-4.572, 2.564, 12.399], [-7.647, 2.559, 12.416], [-6.103, -0.174, 12.419], [-9.279, 0.1, 12.434], [-0.067, 0.18, 12.43], [-2.391, 1.447, 14.755], [-3.731, 3.866, 14.76], [-5.076, 0.922, 14.804], [-1.044, 4.394, 14.802], [-7.778, 0.2, 14.827], [-9.116, 2.47, 14.83], [-6.408, 3.257, 14.867], [-10.485, -0.6, 14.878], [-8.438, -1.333, 17.253], [-7.094, 1.681, 17.25], [-0.372, 0.626, 17.235], [-9.781, 0.978, 17.25], [-3.059, -0.007, 17.215], [-1.716, 2.968, 17.217], [-5.742, -0.636, 17.237], [-4.4, 2.347, 17.219], [-9.109, 2.488, 19.655], [-7.766, 0.176, 19.657], [-1.038, 4.456, 19.659], [-10.454, -0.528, 19.652], [-3.722, 3.823, 19.681], [-2.383, 1.47, 19.672], [-6.41, 3.192, 19.665], [-5.067, 0.849, 19.68]]}, "structure_relaxed_in_r2scan": {"lattice_angstrom": [[0.0, 5.327, 0.0], [-10.765, -2.664, 0.0], [-0.635, 0.217, 36.563]], "species": ["Ta", "Ta", "Ta", "Ta", "Ta", "Ta", "Ta", "Ta", "Ta", "Ta", "Ta", "Ta", "Ta", "Ta", "Ta", "C", "C", "C", "C", "C", "C", "C", "Si", "Si", "Si", "Si", "Si", "Si", "Si", "C", "C", "C", "C", "C", "C", "C", "Si", "Si", "Si", "Si", "Si", "Si", "Si", "C", "C", "C", "C", "C", "C", "C", "Si", "Si", "Si", "Si", "Si", "Si", "Si", "C", "C", "C", "C", "C", "C", "C", "Si", "Si", "Si", "Si", "Si", "Si", "Si", "C", "C", "C", "C", "C", "C", "C", "Si", "Si", "Si", "Si", "Si", "Si", "Si", "C", "C", "C", "C", "C", "C", "C", "Si", "Si", "Si", "Si", "Si", "Si", "Si", "C", "C", "C", "C", "C", "C", "C", "Si", "Si", "Si", "Si", "Si", "Si", "Si", "C", "C", "C", "C", "C", "C", "C", "Si", "Si", "Si", "Si", "Si", "Si", "Si", "C", "C", "C", "C", "C", "C", "C", "Si", "Si", "Si", "Si", "Si", "Si", "Si", "Ta", "Ta", "Ta", "Ta", "Ta", "Ta", "Ta", "Ta", "Ta", "Ta", "Ta", "Ta", "Ta", "Ta", "Ta", "Ta", "Ta", "Ta", "Ta", "Ta", "Ta", "Ta", "Ta", "Ta", "Ta", "Ta", "Ta", "Ta", "Ta", "Ta", "Ta"], "cartesian_positions_angstrom": [[-6.422, 1.515, -14.492], [-10.523, -2.288, -14.515], [-1.095, 2.666, -14.476], [-7.796, -1.543, -14.432], [-5.104, -0.806, -14.444], [-9.154, 0.77, -14.425], [-2.427, -0.284, -14.409], [-3.759, 2.134, -14.398], [-6.12, 3.457, -12.037], [-0.037, 3.638, -12.031], [-7.669, 0.83, -12.034], [-1.571, 0.965, -12.021], [-4.58, 0.834, -12.027], [-9.259, -1.741, -12.033], [-3.073, 3.569, -12.018], [-7.692, 2.656, -10.398], [-6.159, -0.022, -10.403], [-9.225, 0.011, -10.391], [-4.624, 2.644, -10.399], [-10.763, -2.647, -10.394], [-1.54, 2.674, -10.39], [-3.083, -0.005, -10.389], [-9.232, 1.779, -9.759], [-10.767, -0.876, -9.763], [-7.7, -0.9, -9.756], [-6.165, 1.758, -9.755], [-1.54, 4.451, -9.765], [-4.626, -0.9, -9.758], [-3.082, 1.777, -9.758], [-7.69, -0.891, -7.872], [-9.228, 1.777, -7.874], [-6.155, 1.77, -7.872], [-10.766, -0.885, -7.877], [-4.618, -0.892, -7.876], [-1.538, 4.442, -7.879], [-3.078, 1.775, -7.876], [-9.23, -1.776, -7.239], [-7.694, 0.885, -7.238], [-6.155, 3.547, -7.238], [-10.766, 0.89, -7.242], [-4.616, 0.885, -7.24], [-1.538, 0.889, -7.243], [-3.076, 3.552, -7.243], [-1.539, 0.888, -5.352], [-9.229, -1.776, -5.35], [-10.767, 0.888, -5.351], [-6.153, 3.549, -5.35], [-7.692, 0.886, -5.349], [-3.077, 3.551, -5.352], [-4.615, 0.886, -5.35], [-10.766, -0.888, -4.721], [-7.691, -0.889, -4.72], [-9.229, 1.775, -4.72], [-4.615, -0.89, -4.72], [-6.153, 1.774, -4.72], [-1.539, 4.44, -4.721], [-3.077, 1.775, -4.721], [-10.765, -0.888, -2.836], [-7.69, -0.888, -2.836], [-9.227, 1.776, -2.836], [-4.614, -0.888, -2.836], [-6.152, 1.776, -2.836], [-1.538, 4.44, -2.836], [-3.076, 1.776, -2.836], [-9.227, 0.0, -2.205], [-6.152, 0.0, -2.205], [-7.69, 2.664, -2.205], [-3.076, 0.0, -2.205], [-4.614, 2.664, -2.205], [0.0, 0.0, -2.205], [-1.538, 2.664, -2.205], [-9.227, 0.0, -0.312], [-6.152, 0.0, -0.312], [-7.69, 2.664, -0.312], [-3.076, 0.0, -0.312], [-4.614, 2.664, -0.312], [0.0, 0.0, -0.312], [-1.538, 2.664, -0.312], [-10.765, -0.888, 0.312], [-7.69, -0.888, 0.312], [-9.227, 1.776, 0.312], [-4.614, -0.888, 0.312], [-6.152, 1.776, 0.312], [-1.538, 4.44, 0.312], [-3.076, 1.776, 0.312], [-10.765, -0.888, 2.199], [-7.69, -0.888, 2.199], [-9.227, 1.776, 2.199], [-4.614, -0.888, 2.199], [-6.152, 1.776, 2.199], [-1.538, 4.44, 2.199], [-3.076, 1.776, 2.199], [-1.538, 0.888, 2.83], [-9.227, -1.776, 2.83], [-10.765, 0.888, 2.83], [-6.152, 3.552, 2.83], [-7.69, 0.888, 2.83], [-3.076, 3.552, 2.83], [-4.614, 0.888, 2.83], [-1.538, 0.89, 4.721], [-9.227, -1.774, 4.722], [-10.765, 0.89, 4.721], [-6.151, 3.552, 4.724], [-7.69, 0.888, 4.723], [-3.076, 3.552, 4.723], [-4.614, 0.888, 4.724], [-10.765, -0.885, 5.346], [-7.689, -0.888, 5.35], [-9.227, 1.778, 5.348], [-4.613, -0.888, 5.35], [-6.152, 1.775, 5.35], [-1.538, 4.442, 5.347], [-3.075, 1.776, 5.348], [-1.538, 4.443, 7.234], [-10.766, -0.882, 7.232], [-3.075, 1.777, 7.238], [-4.613, -0.891, 7.24], [-9.229, 1.778, 7.234], [-7.691, -0.889, 7.238], [-6.153, 1.772, 7.24], [-1.536, 2.669, 7.863], [-3.076, 0.001, 7.867], [-10.765, -2.656, 7.863], [-4.616, 2.658, 7.868], [-9.228, 0.004, 7.867], [-6.153, -0.006, 7.87], [-7.692, 2.662, 7.87], [-1.536, 2.68, 9.751], [-3.076, 0.001, 9.757], [-10.765, -2.645, 9.748], [-4.616, 2.65, 9.757], [-9.229, 0.009, 9.752], [-6.154, -0.018, 9.758], [-7.691, 2.657, 9.756], [-3.068, 1.78, 10.388], [-1.529, 4.459, 10.387], [-10.767, -0.866, 10.395], [-4.613, -0.908, 10.397], [-9.237, 1.788, 10.405], [-6.156, 1.75, 10.405], [-7.701, -0.896, 10.409], [-3.069, -0.001, 12.416], [-1.566, 2.756, 12.435], [-4.578, 2.57, 12.437], [-7.659, 2.619, 12.439], [-6.108, -0.128, 12.45], [-9.256, 0.073, 12.446], [-0.037, 0.135, 12.457], [-2.4, 1.462, 14.771], [-3.716, 3.864, 14.774], [-5.043, 0.904, 14.825], [-1.066, 4.409, 14.822], [-7.754, 0.176, 14.784], [-9.13, 2.488, 14.789], [-6.375, 3.219, 14.854], [-10.505, -0.569, 14.857], [-8.431, -1.336, 17.248], [-7.094, 1.675, 17.276], [-0.365, 0.631, 17.255], [-9.778, 0.968, 17.261], [-3.065, 0.007, 17.236], [-1.715, 2.986, 17.243], [-5.738, -0.645, 17.276], [-4.409, 2.342, 17.247], [-9.111, 2.49, 19.672], [-7.774, 0.185, 19.678], [-1.036, 4.453, 19.673], [-10.452, -0.535, 19.659], [-3.722, 3.814, 19.725], [-2.379, 1.468, 19.705], [-6.427, 3.189, 19.701], [-5.075, 0.841, 19.721]]}}], "run_times": ["structure search with the learned potential PET-MAD, 4 runs (75 to 197 atoms): 521 to 1,273 s each on 16 vCPUs (AMD EPYC).", "r²SCAN relaxation in our DFT code, 2 runs (172 to 197 atoms): 207 to 341 s each on 16 vCPUs (AMD EPYC).", "r²SCAN single point in our DFT code (197 atoms): 621 s on 16 vCPUs (AMD EPYC).", "r²SCAN single point in our DFT code (172 atoms): 179 s on 16 vCPUs (AMD EPYC)."]}